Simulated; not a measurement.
{"formula": "Sr3Si2As4", "space_group": "C2/c", "property": "point defect", "of": {"defect": "Sn on As's site", "site": ["As", "8f", 0.2467, 0.1968, 0.2816]}, "method": {"name": "HSE06 supercell at one k-point, with the atoms held where r²SCAN+rVV10 left them after a search in PBEsol, and corrected for its size", "program": "VASP 6.6.1, with our DFT code for the band gap and the permittivities, and pydefect 0.10.1 for the correction", "known_error": "Only two deep acceptors' levels were checked, which were 0.06 and 0.13 eV deeper than measured."}, "notes": ["Charges from +3 to −1 were calculated, in a supercell of 54 atoms whose images lie 10.5 Å apart. There, at one mean-value k-point, away from Γ, VASP relaxed 16 defect structures with PBEsol, and then, with r²SCAN+rVV10, the best at each charge that the defect held. A relaxation stops, often at its first step in the second functional, once it is predicted to gain under 4 meV more in the first or 8 meV in the second, and that gain is counted. One that runs out of steps may have up to 50 meV left. The size correction (after Kumagai and Oba) uses a static permittivity of 13.2 to 15.1 by axis. Of two sites it is on the one that is lowest at a charge of −1, by 0.42 eV in PBEsol. Its other charges were started only there, and on another site its levels may differ.", "Only the nearest neighbours are listed, so longer bonds may be left out.", "The remaining notes are on the crystal's structure and ground state.", "The gap in r²SCAN+rVV10 is typically 20 to 30% too narrow, by our tests."], "values": {"host_band_gap_eV": 1.49, "stable_charges": [1, 0, -1], "transition_levels": [{"charges": "+1/0", "above_valence_band_eV": 0.24, "below_conduction_band_eV": 1.25}, {"charges": "0/-1", "above_valence_band_eV": 0.92, "below_conduction_band_eV": 0.58}]}, "structure": {"cell": {"a": 9.197, "b": 16.824, "c": 7.373, "beta": 122.49}, "sites": [["Sr", "4e", 0, 0.0582, 0.25], ["Sr", "4e", 0, 0.5655, 0.25], ["Sr", "4e", 0, 0.8136, 0.25], ["Si", "8f", 0.1514, 0.3209, 0.3441], ["As", "8f", 0.245, 0.4334, 0.2523], ["As", "8f", 0.2467, 0.1968, 0.2816]], "relaxed_in": "r²SCAN+rVV10", "starting_structure": "a measured one from the Crystallography Open Database"}, "ground_state": {"method": "r²SCAN+rVV10", "program": "our DFT code", "energy_above_hull_meV_per_atom": 0, "magnetic_order": "none"}, "notes_on_the_results": {"notes": ["VASP then ran HSE06 on five of the defect's structures and on the perfect cell, with the atoms held. Those are the states that were stable in r²SCAN or might become so, and the hybrid hasn't tested any other charge. The valence-band top is the perfect cell's highest level, moved by r²SCAN's step from its k-point to the true top, and the gap of 1.5 eV is HSE06's by our DFT code.", "As the Fermi level rises through the gap, the defect's charge goes from +1 to 0, then −1. (+1/0) lies 0.24 eV above the valence-band top and 1.25 eV below the conduction-band bottom. (0/−1) lies 0.92 eV above the valence-band top and 0.58 eV below the conduction-band bottom.", "Counting from the valence-band top, the study from r²SCAN+rVV10's energies, in the same gap, has (+1/0) at 0.12 eV; (0/−1) at 0.91 eV.", "At a charge of −1, it has 2 Si at 2.59 Å, where As had 2 Si at 2.41 Å. At a charge of 0, with one unpaired electron and 66% of the atoms' spin on one Sn, it has 2 Si at 2.62 Å, where As had 2 Si at 2.41 Å. At a charge of +1, it has 2 Si at 2.60 to 2.64 Å and 1 As at 3.09 Å, where As had 2 Si at 2.41 Å, and lies 0.7 Å off the site."]}, "run_times": {"this_property": ["Our DFT code, r²SCAN single point (18 atoms, 3×3×3 k-mesh): 10 s on 4 vCPUs (AMD EPYC).", "Our DFT code, r²SCAN single point (18 atoms, 90 k-points): 10 s on 16 vCPUs (AMD EPYC).", "Our DFT code, r²SCAN single point with band energies (18 atoms, 3×3×3 k-mesh, bands at 66 k-points): 15 s on 16 vCPUs (AMD EPYC).", "Our DFT code, r²SCAN single point with band energies, 2 runs (18 atoms): 11 s (3×3×3 k-mesh, bands at 5 k-points) and 20 s (40 k-points, bands at 4 k-points) on 4 vCPUs (AMD EPYC).", "Our DFT code, HSE06 single point with band energies (18 atoms, 36 k-points, bands at 5 k-points): 3.0 min on 32 vCPUs (AMD EPYC).", "Our DFT code, r²SCAN DFPT Γ-point phonons, permittivity and Born charges with their ground state (18 atoms, 48 k-points, further k-points of its own for the field's response): 3.0 min on 16 vCPUs (AMD EPYC).", "pydefect, finite-size charge corrections, 21 runs: 2 to 5 s each on 4 vCPUs, summing to 70 s.", "Its runs, timed or not, include those on the perfect crystal, and the semilocal search for the defect's structures."]}}